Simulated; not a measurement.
{"formula": "GeP2S6", "space_group": "R3", "property": "effective masses", "method": {"name": "r²SCAN+rVV10 without spin–orbit coupling or phonons, as the bare bands' conductivity masses, averaged over each edge's carriers at 300 K", "program": "The DFT code and BoltzTraP2 26.3.1", "known_error": "In our tests against HSE06 with spin–orbit coupling, r²SCAN's mean masses were 8% off for the electrons of 12 semiconductors and 13% off for the holes of nine, which were mostly too light."}, "notes": ["A carrier's mass is the harmonic mean over directions.", "The distance to the next band is the least at one k-point, among the states within 0.1 eV of the edge.", "Coordinates of k are in the reciprocal axes of the conventional cell.", "The remaining notes are on the crystal's structure and ground state.", "The gap in r²SCAN+rVV10 is typically 20 to 30% too narrow, by our tests."], "caution": "Some of these results are doubtful; see the notes after them.", "structure": {"cell": {"a": 5.881, "c": 19.144}, "sites": [["Ge", "3a", 0, 0, 0], ["P", "3a", 0, 0, 0.2755], ["P", "3a", 0, 0, 0.39], ["S", "9b", 0.0113, 0.3548, 0.7497], ["S", "9b", 0.0129, 0.6565, 0.5833]], "relaxed_in": "r²SCAN+rVV10", "starting_structure": "a calculated one from the Alexandria database"}, "values": {"electron_mass_mₑ": 0.48, "electron_masses_by_direction_mₑ": {"in the ab plane": 0.44, "along c": 0.59}, "electron_density_of_states_mass_mₑ": 0.45, "effective_density_of_conduction_states_at_300_K_per_cm3": 7.6e+18, "conduction_bottom_at": "Γ", "distance_to_the_next_conduction_band_eV": 2.43, "hole_mass_mₑ": 1.9, "hole_masses_by_direction_mₑ": {"in the ab plane": 1.4, "along c": 6.7}, "hole_density_of_states_mass_mₑ": 7.5, "effective_density_of_valence_states_at_300_K_per_cm3": 5.1e+20, "valence_top_at": "near k = (0.69, −0.36, 0.02)", "distance_to_the_next_valence_band_eV": 0.03}, "ground_state": {"method": "r²SCAN+rVV10", "program": "dft", "energy_above_hull_meV_per_atom": 14, "magnetic_order": "none"}, "notes_on_the_results": {"notes": ["HSE06 puts the valence top at zone-boundary point k = (0, 0.5, 1), so the holes' masses may differ from these."]}, "run_times": {"this_property": ["r²SCAN+rVV10 single point with band energies, 3 runs (9 atoms, 4×4×4 k-mesh): from 8 s (bands at 8 k-points) to 14 s (bands at 56 k-points) on 4 vCPUs (AMD EPYC), summing to 33 s.", "r²SCAN+rVV10 single point with band energies, 4 runs (9 atoms, 4×4×4 k-mesh): from 14 s (bands at 270 k-points) to 17 s (bands at 269 k-points) on 16 vCPUs (AMD EPYC), summing to 62 s.", "BoltzTraP2, band interpolation and Boltzmann transport (9 atoms, 3 bands, 575 irreducible k-points): 38 s on 4 vCPUs (AMD EPYC).", "Together these used 21 vCPU-minutes."]}}